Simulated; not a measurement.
{"conductor": "NiSi (MnP type)", "space_group": "Pnma", "boundary": "(011) twin boundary", "disorientation_deg": 62, "guest": "C in place of Si", "series": ["The resistance that guests add to the (011) twin boundary of NiSi (MnP type)", "The resistance that C adds to conductors' grain boundaries"], "method": "Landauer transmission at zero bias between two semi-infinite perfect crystals, from plane-wave PAW DFT in our DFT code, in r²SCAN, PBEsol and LAK (the meta-GGA of Lebeda, Aschebrock and Kümmel), all on one structure. The junction's potential comes from a slab of 140 atoms, with about 15 Å or more of each crystal, k-points that span 38 Å or more, a Gaussian smearing of 0.1 eV and no search for lower electronic states. Each crystal's potential comes from a bulk run of its own. The plane waves fade out smoothly around 480 eV in r²SCAN, 390 eV in PBEsol and 570 eV in LAK. The conductance per area, G, is averaged over the electrons' energies at 300 K, with the atoms at rest, and is summed over 1,222 inequivalent k-points in r²SCAN, which the program refined. With G₁ and G₂ the perfect crystals' ballistic conductances, the specific resistance is 1/G − (1/G₁ + 1/G₂)/2, a formula that takes the arriving electrons' directions to be randomised. 1 fΩ m² is 10⁻¹⁵ Ω m². Those sizes and methods are of the cell with 3.01 guests per nm². The clean boundary has the same cutoffs, in its own repeat.", "structure_found_by": "The clean boundary is flat, ordered and at 0 K. 854 trials on interatomic potentials, ranked by the learned potential PET-MAD, proposed its forms, at the crystal's own composition. r²SCAN relaxed the best in a periodic bicrystal, whose boundaries are about 14 Å apart, and this is the lowest that ended soundly, or the simplest that ties with it. It was then set between two perfect crystals at r²SCAN's lattice, which were held at the offset of that bicrystal's grains, and r²SCAN relaxed the 20 Å between them again, in a slab with about 7 Å or more of each. At 1.51 guests per nm², a learned potential proposed the guest's sites, r²SCAN relaxed 3 of them, and the lowest sound one was taken. Each denser cell starts from that site in a smaller repeat, with no new search, so it needn't be the lowest form at its coverage, and whether it would form wasn't calculated. Every cell was relaxed as a bicrystal with guests at one of its two boundaries, whose grains could part and slide, and then between perfect crystals as the clean one was. The guests are an ordered array, and not a random one. The dilute guest had no moment over 0.1 μB, so no cell has spin.", "tests": "On 15 ordered grain boundaries in 11 conductors, 25 Å of each crystal in the slab changed the resistance by at most 0.5%. Relaxing a region about 10 Å thicker around each of those boundaries changed its resistance by at most 2%. As a second code, SIESTA with TBtrans repeated 200 of our smaller ordered boundaries in PBEsol, on the same structures and by the same formula. Of those, 95 had a guest, and 183 were drawn at random. It gave no result on 2 more. Our DFT code's whole resistance differed from SIESTA's by a median 1.3%, and by at most 20%. In seven null tests, in which the guest was the host's own atom in a shaken supercell, the resistance came within 1.5% of the clean boundary's, and our margin for a real change is twice that. Without the refined run, what the guests add in the main method moved by a median 0.2% of the clean boundary's resistance, and by at most 3%, in 51 cells of 19 cases. A null test at copper's coherent twin was then 3.6% off, so without that run the margin is 7% at a boundary that reflects under a tenth.", "lab_check": "We found no usable measurement of what a known amount of an impurity adds to a boundary's resistance. On elemental metals' clean boundaries this method missed its lab check, as in earlier studies, since real polycrystals resisted up to several times as much.", "the_dilute_site": {"about": "In r²SCAN, PBEsol and RPBE, on r²SCAN's structures, scaled to each method's lattice, at a fixed length and at 0 K. A negative energy favours the boundary over the guest's lowest such site in the bulk. In 20 tests, twice the area moved such an energy by about 0.04 eV on average (3 to 6% of the mean size), and by 0.2 eV at most. The lab check above isn't of these energies.", "sort": "in place of Si", "distance_from_the_boundary's_plane_A": 1.77, "segregation_energy_eV": {"r²SCAN": -0.35, "PBEsol": -0.37, "RPBE": -0.32}}, "by_coverage": [{"guests_per_nm2": 1.51, "guests'_spacing_along_their_rows_and_between_those_A": [8.3, 8.0], "doubts": ["Some of these results are doubtful; see the notes after them."], "results": {"r²SCAN": {"specific_resistance_fOhm_m2": 1.84, "conductance_per_fOhm_m2": 0.2768, "perfect_crystal's_ballistic_conductance_per_fOhm_m2": 0.563, "percent_of_channels_reflected": 50.8, "program's_estimate_of_the_k_sum's_error_in_the_conductance_percent": 0.7}, "PBEsol": {"specific_resistance_fOhm_m2": 1.77, "conductance_per_fOhm_m2": 0.2834, "perfect_crystal's_ballistic_conductance_per_fOhm_m2": 0.57, "percent_of_channels_reflected": 50.3, "program's_estimate_of_the_k_sum's_error_in_the_conductance_percent": 0.7}, "LAK": {"specific_resistance_fOhm_m2": 1.89, "conductance_per_fOhm_m2": 0.2719, "perfect_crystal's_ballistic_conductance_per_fOhm_m2": 0.559, "percent_of_channels_reflected": 51.4, "program's_estimate_of_the_k_sum's_error_in_the_conductance_percent": 0.7}}, "clean_boundary's_specific_resistance_fOhm_m2": {"r²SCAN": 1.84, "PBEsol": 1.78, "LAK": 1.89}, "added_resistance_fOhm_m2": {"r²SCAN": 0.0, "PBEsol": -0.01, "LAK": 0.0}, "added_as_percent_of_the_clean": {"r²SCAN": 0, "PBEsol": 0, "LAK": 0}, "agreement": "The change is within our margin of 3% in every method.", "in_r²SCAN": {"guest's_neighbours_within_1.25_times_its_shortest_bonds_A": {"Ni": [1.94, 1.95, 1.96, 2.08, 2.14]}, "widening_over_the_clean_boundary_A": -0.09, "grains'_slide_from_the_start_A": 0.09, "largest_change_in_a_distance_under_3.5_A_from_the_start_A": 0.05, "guest's_Bader_charge_e": -0.74}, "notes_on_the_results": {"doubts": ["In r²SCAN and PBEsol and LAK this cell or the clean one lacks the second, refined self-consistent run, so their difference is less sure."]}}, {"guests_per_nm2": 3.01, "guests'_spacing_along_their_rows_and_between_those_A": [5.1, 6.5], "doubts": ["Some of these results are doubtful; see the notes after them."], "results": {"r²SCAN": {"specific_resistance_fOhm_m2": 1.9, "conductance_per_fOhm_m2": 0.272, "perfect_crystal's_ballistic_conductance_per_fOhm_m2": 0.563, "percent_of_channels_reflected": 51.7, "program's_estimate_of_the_k_sum's_error_in_the_conductance_percent": 0.7}, "PBEsol": {"specific_resistance_fOhm_m2": 1.86, "conductance_per_fOhm_m2": 0.2766, "perfect_crystal's_ballistic_conductance_per_fOhm_m2": 0.57, "percent_of_channels_reflected": 51.5, "program's_estimate_of_the_k_sum's_error_in_the_conductance_percent": 0.7}, "LAK": {"specific_resistance_fOhm_m2": 1.94, "conductance_per_fOhm_m2": 0.268, "perfect_crystal's_ballistic_conductance_per_fOhm_m2": 0.559, "percent_of_channels_reflected": 52.1, "program's_estimate_of_the_k_sum's_error_in_the_conductance_percent": 0.7}}, "clean_boundary's_specific_resistance_fOhm_m2": {"r²SCAN": 1.84, "PBEsol": 1.78, "LAK": 1.89}, "added_resistance_fOhm_m2": {"r²SCAN": 0.06, "PBEsol": 0.08, "LAK": 0.06}, "added_as_percent_of_the_clean": {"r²SCAN": 3, "PBEsol": 5, "LAK": 3}, "agreement": "All 3 methods with a value have it raise the resistance, by 3% to 5%.", "in_r²SCAN": {"guest's_neighbours_within_1.25_times_its_shortest_bonds_A": {"Ni": [1.95, 1.95, 1.96, 2.07, 2.13]}, "widening_over_the_clean_boundary_A": -0.15, "grains'_slide_from_the_start_A": 0.28, "largest_change_in_a_distance_under_3.5_A_from_the_start_A": 0.18, "guest's_Bader_charge_e": -0.74}, "notes_on_the_results": {"doubts": ["In r²SCAN and PBEsol and LAK this cell or the clean one lacks the second, refined self-consistent run, so their difference is less sure."]}}], "the_boundary": {"about": "In r²SCAN, for the clean boundary in the periodic bicrystal. A bond joins unlike atoms within 2.94 Å. An atom is disturbed if its neighbours lie, as a root mean square, over a tenth of the shortest bond from their places in either grain.", "lattice_constants_A": [5.111, 3.345, 5.569], "energy_J_m2": 0.279, "excess_volume_A3_per_A2": 0.04, "repeat's_area_A2": 33.2, "the_boundary's_plane_is": "a glide plane", "disturbed_atoms_per_nm2": 12.0, "net_bonds_missing_per_nm2": 0.0, "shortest_distances_A": {"bicrystal": {"Ni–Ni": 2.6, "Ni–Si": 2.22, "Si–Si": 2.59}, "bulk": {"Ni–Ni": 2.64, "Ni–Si": 2.26, "Si–Si": 2.65}}}, "structure_at_3.01_guests_per_nm2": {"guest's_place_among_the_atoms_between_counted_from_0": 23, "repeat_in_the_plane_A": [[5.111, 0.0, 0.0], [0.0, 6.4961, 0.0]], "lower_crystal": {"fills_the_heights_below_A": 4.322, "vectors_A": [[5.111, 0.0, 0.0], [0.0, 6.4961, 0.0], [0.0, 1.7221, 2.8673]], "atoms_A": [["Ni", 3.881, 1.146, 8.448], ["Ni", 6.358, 4.394, 8.448], ["Ni", 8.913, 3.811, 8.798], ["Ni", 6.436, 0.563, 8.798], ["Si", 4.755, 4.037, 6.712], ["Si", 5.483, 2.511, 9.579], ["Si", 8.039, 0.92, 10.535], ["Si", 7.311, 2.446, 7.667]]}, "atoms_between_A": [["Si", 2.93, 3.953, 4.799], ["Si", 2.2, 0.705, 4.801], ["Ni", 3.88, 5.898, 5.591], ["Ni", 1.248, 2.654, 5.588], ["Ni", 3.802, 2.064, 5.93], ["Ni", 1.325, 5.311, 5.919], ["Si", 0.374, 0.763, 6.7], ["Si", 4.755, 4.011, 6.707], ["Si", 2.201, 2.392, 7.67], ["Si", 2.934, 5.645, 7.672], ["Ni", 1.247, 4.349, 8.424], ["Ni", 3.884, 1.088, 8.464], ["Ni", 1.321, 0.517, 8.766], ["Ni", 3.805, 3.75, 8.796], ["Si", 0.392, 2.465, 9.598], ["Si", 4.753, 5.698, 9.6], ["Si", 2.212, 4.109, 10.502], ["Si", 2.868, 0.902, 10.526], ["Ni", 1.288, 6.055, 11.205], ["Ni", 3.876, 2.787, 11.334], ["Ni", 3.907, 5.304, 11.757], ["Ni", 1.21, 2.41, 11.774], ["Si", 4.84, 0.814, 12.357], ["C", 4.969, 3.871, 12.542], ["Si", 2.061, 5.619, 13.279], ["Si", 2.87, 2.28, 13.369], ["Ni", 1.102, 3.653, 14.022], ["Ni", 3.765, 4.231, 14.182], ["Ni", 3.747, 0.336, 14.258], ["Ni", 1.182, 1.015, 14.326], ["Si", 0.312, 5.544, 15.18], ["Si", 4.628, 2.328, 15.222], ["Si", 2.122, 3.936, 16.092], ["Si", 2.739, 0.727, 16.214], ["Ni", 3.762, 5.28, 16.874], ["Ni", 1.1, 2.032, 16.946], ["Ni", 1.198, 5.821, 17.287], ["Ni", 3.667, 2.606, 17.293], ["Si", 0.231, 3.905, 18.063], ["Si", 4.636, 0.649, 18.066], ["Si", 2.811, 5.482, 18.996], ["Si", 2.077, 2.241, 19.028], ["Ni", 1.126, 0.286, 19.796], ["Ni", 3.757, 3.542, 19.798], ["Ni", 1.203, 4.122, 20.15], ["Ni", 3.678, 0.862, 20.157], ["Si", 0.242, 2.173, 20.925], ["Si", 4.632, 5.416, 20.929], ["Si", 2.073, 0.518, 21.884], ["Si", 2.807, 3.766, 21.884], ["Ni", 1.124, 5.068, 22.668], ["Ni", 3.755, 1.815, 22.672], ["Ni", 1.2, 2.406, 23.004], ["Ni", 3.679, 5.652, 23.01], ["Si", 4.63, 3.705, 23.793], ["Si", 0.25, 0.458, 23.793]], "upper_crystal": {"fills_the_heights_above_A": 24.271, "vectors_A": [[-5.111, 0.0, 0.0], [0.0, -6.4961, 0.0], [0.0, -1.7221, 2.8673]], "atoms_A": [["Ni", 6.232, 6.81, 19.795], ["Ni", 3.755, 3.562, 19.795], ["Ni", 1.2, 4.145, 20.145], ["Ni", 3.677, 7.393, 20.145], ["Si", 5.358, 3.919, 18.059], ["Si", 4.63, 5.445, 20.926], ["Si", 2.074, 7.036, 21.881], ["Si", 2.802, 5.51, 19.014]]}}, "run_times": ["r²SCAN relaxation between two leads, in our DFT code (96 atoms): 15 s on one H200.", "r²SCAN relaxation of a bicrystal and its third vector, in our DFT code, 4 runs (80 to 160 atoms): 22 to 141 s each on 32 vCPUs (AMD EPYC, AMD EPYC 9755).", "r²SCAN relaxation between two leads, in our DFT code, 2 runs (96 to 192 atoms): 163 to 566 s each on 32 vCPUs (AMD EPYC 9755).", "r²SCAN transmission in our DFT code (280 atoms): 367 s on one H100.", "PBEsol transmission in our DFT code, 3 runs (140 to 280 atoms): 1,298 to 7,619 s each on 32 vCPUs (AMD EPYC, AMD EPYC 9755).", "LAK transmission in our DFT code, 2 runs (140 to 280 atoms): 76 to 422 s each on one H100.", "r²SCAN transmission in our DFT code, 2 runs (140 atoms): 1,315 to 1,966 s each on 32 vCPUs (AMD EPYC, Intel Xeon).", "LAK transmission in our DFT code (140 atoms): 3,500 s on 32 vCPUs (Intel Xeon)."]}